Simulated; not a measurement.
{"formula": "InPoI", "space_group": "P2_1/c", "property": "Bader charges", "method": {"name": "r²SCAN+rVV10, with Bader's analysis of the density", "program": "our DFT code", "known_error": "In our tests on over 100 crystals, our DFT code's and VASP's mean charges of an element differed by 0.01 e in the median, and by about 0.3 e at most, in perchlorates, where our DFT code's match a calculation with all the electrons."}, "notes": ["A Bader charge is not an oxidation state: in a salt it's usually smaller, and in an alloy it also counts how the atoms share the space.", "Our own script averages the atoms' charges, and gives any maximum of the density on a bond between two like atoms of a non-metal or metalloid to those atoms.", "The values leave out spin–orbit coupling.", "The remaining notes are on the crystal's structure and ground state.", "Nearly all the compounds of Po from which the hull is built are copies of like elements' compounds, so a missing competing phase is likelier than usual.", "Without spin–orbit coupling, the gap in r²SCAN+rVV10 of a compound of Pb, Bi or Po can be far wider than the real one, as it is in PbTe and Bi₂Te₃.", "With spin–orbit coupling a gap in r²SCAN+rVV10 is usually too narrow, so it needn't be nearer the real one than the gap without."], "values": {"mean_charges_e": {"In": 0.77, "Po": -0.26, "I": -0.51}, "mean_basin_volumes_Å3": {"In": 24.8, "Po": 43.9, "I": 51.4}}, "structure": {"cell": {"a": 7.982, "b": 7.851, "c": 8.632, "beta": 117.37}, "sites": [["In", "4e", 0.0259, 0.1952, 0.3858], ["Po", "4e", 0.2102, 0.6357, 0.9394], ["I", "4e", 0.3338, 0.1074, 0.097]], "relaxed_in": "r²SCAN+rVV10", "starting_structure": "a guess, made by putting other elements into another crystal's structure, with its cell estimated from like compounds, by learned potentials and a fit to DFT's volumes"}, "ground_state": {"method": "r²SCAN+rVV10", "program": "our DFT code", "energy_above_hull_meV_per_atom": 0, "magnetic_order": "none"}, "run_times": {"this_property": ["Our DFT code, r²SCAN+rVV10 single point with Bader charges (12 atoms, 90 k-points): 26 s on 16 vCPUs (Intel Xeon)."]}}